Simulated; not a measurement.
{"formula": "Ba2HCl2F", "space_group": "P4/nmm", "property": "effective masses", "method": {"name": "r²SCAN without spin–orbit coupling or phonons, as the bare bands' conductivity masses, averaged over each edge's carriers at 300 K", "program": "The DFT code and BoltzTraP2 26.3.1", "known_error": "We have no test on bands as narrow as its holes', whose masses depend strongly on the functional, and whose real carriers often hop as small polarons, while in our tests the electrons' masses of 12 semiconductors were 8% off HSE06's."}, "notes": ["A carrier's mass is the harmonic mean over directions.", "The distance to the next band is the least at one k-point, among the states within 0.1 eV of the edge.", "Values are capped at 50 mₑ. A heavier mass is only rough, and the interpolation's noise can make it far too light.", "Coordinates of k are in the reciprocal axes of the conventional cell.", "The remaining notes are on the crystal's structure and ground state.", "The gap of a halide in r²SCAN is typically 25 to 35% too narrow, by our tests."], "values": {"electron_mass_mₑ": 0.66, "electron_masses_by_direction_mₑ": {"in the ab plane": 0.49, "along c": 2.4}, "electron_density_of_states_mass_mₑ": 0.73, "effective_density_of_conduction_states_at_300_K_per_cm3": 1.6e+19, "conduction_bottom_at": "Z", "distance_to_the_next_conduction_band_eV": 0.46, "hole_mass_mₑ": 7.4, "hole_masses_by_direction_mₑ": {"in the ab plane": 5.1, "along c": "over 50"}, "hole_density_of_states_mass_mₑ": 12, "effective_density_of_valence_states_at_300_K_per_cm3": 1.1e+21, "valence_top_at": "near k = (0.32, 0, 0.5)", "distance_to_the_next_valence_band_eV": 0.0}, "structure": {"origin_choice": 2, "cell": {"a": 4.403, "c": 14.471}, "sites": [["Ba", "2c", 0.25, 0.25, 0.1036], ["Ba", "2c", 0.25, 0.25, 0.6021], ["H", "2a", 0.75, 0.25, 0], ["Cl", "2c", 0.25, 0.25, 0.3254], ["Cl", "2c", 0.25, 0.25, 0.8264], ["F", "2b", 0.75, 0.25, 0.5]], "relaxed_in": "r²SCAN", "starting_structure": "a calculated one, made by putting other elements into a structure from the Materials Project or the Crystallography Open Database and relaxing it with the learned potential PET-OMat"}, "ground_state": {"method": "r²SCAN", "program": "dft", "energy_above_hull_meV_per_atom": 0, "magnetic_order": "none"}, "notes_on_the_results": {"notes": ["Holes, whose edge lies at a point near k = (0.32, 0, 0.5): 5.07 mₑ in the ab plane and 110 along c, with a harmonic mean of 7.43. Their density-of-states mass, with all bands and valleys, is 12.5 mₑ. At the edge's own wavevector, the next band lies 0.10 eV lower. Among the states within 0.1 eV of the edge, that vertical distance falls to zero."]}, "run_times": {"this_property": ["r²SCAN single point with band energies, 2 runs (12 atoms, 32 k-points): 11 s (bands at 30 k-points) and 19 s (bands at 66 k-points) on 4 vCPUs (Intel Xeon).", "r²SCAN single point with band energies, 3 runs (12 atoms, 32 k-points): from 8 s (bands at 129 k-points) to 17 s (bands at 320 k-points) on 16 vCPUs, summing to 36 s.", "BoltzTraP2, band interpolation and Boltzmann transport (12 atoms, 3 bands, 185 irreducible k-points): 2 s on 4 vCPUs (AMD EPYC).", "Together these used 12 vCPU-minutes."]}}